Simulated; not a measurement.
{"formula": "HfTi2Ni3PdAs4", "space_group": "Pm", "property": "electric field gradients and quadrupole couplings", "method": {"name": "r²SCAN", "program": "our DFT code", "known_error": "In our tests on 74 crystals, 83 quadrupole couplings of various elements lay typically 10% from the measured ones, and within 25% four times in five, though small ones can be far off."}, "notes": ["The gradients are for atoms at rest. Vzz is the tensor's principal value of largest size. A coupling is the size of eQVzz/h, for the isotope's tabulated quadrupole moment Q (Stone, IAEA, INDC(NDS)-0833, 2021). A site's number counts its element's sites in the structure's order.", "Spin–orbit coupling is left out, which can move the gradients at and beside Hf. In our tests it moved some heavy elements' by next to nothing, and Bi's in Bi₂Se₃ by over half."], "caution": "Some of these results are doubtful; see the notes after them.", "structure": {"cell": {"a": 6.295, "b": 3.729, "c": 7.221, "beta": 91.07}, "sites": [["Hf", "1a", 0, 0, 0], ["Ti", "1a", 0.4936, 0, 0.1408], ["Ti", "1b", 0.9308, 0.5, 0.6317], ["Ni", "1a", 0.0904, 0, 0.381], ["Ni", "1a", 0.5923, 0, 0.7627], ["Ni", "1b", 0.3082, 0.5, 0.8814], ["Pd", "1b", 0.8252, 0.5, 0.2584], ["As", "1a", 0.224, 0, 0.6835], ["As", "1a", 0.6845, 0, 0.4563], ["As", "1b", 0.2334, 0.5, 0.2172], ["As", "1b", 0.69, 0.5, 0.9298]], "relaxed_in": "r²SCAN", "starting_structure": "a calculated one from the Open Quantum Materials Database"}, "values": {"sites": {"Hf": {"Vzz_1e21_V_per_m2": -10.1, "asymmetry": 0.18, "isotope": "177Hf", "quadrupole_coupling_size_MHz": 822, "highest_NQR_line_MHz": 175}, "Ti1": {"Vzz_1e21_V_per_m2": -1.76, "asymmetry": 0.51, "isotope": "49Ti", "quadrupole_coupling_size_MHz": 10.5, "highest_NQR_line_MHz": 2.19}, "Ti2": {"Vzz_1e21_V_per_m2": -3.64, "asymmetry": 0.7, "isotope": "49Ti", "quadrupole_coupling_size_MHz": 21.7, "highest_NQR_line_MHz": 4.41}, "Ni1": {"Vzz_1e21_V_per_m2": -2.21, "asymmetry": 0.64, "isotope": "61Ni", "quadrupole_coupling_size_MHz": 8.67, "highest_NQR_line_MHz": 4.62}, "Ni2": {"Vzz_1e21_V_per_m2": 1.12, "asymmetry": 0.49, "isotope": "61Ni", "quadrupole_coupling_size_MHz": 4.38, "highest_NQR_line_MHz": 2.28}, "Ni3": {"Vzz_1e21_V_per_m2": -1.27, "asymmetry": 0.93, "isotope": "61Ni", "quadrupole_coupling_size_MHz": 4.96, "highest_NQR_line_MHz": 2.81}, "Pd": {"Vzz_1e21_V_per_m2": null}, "As1": {"Vzz_1e21_V_per_m2": -2.09, "asymmetry": 0.21, "Vzz_axis": "towards a neighbouring Ni", "isotope": "75As", "quadrupole_coupling_size_MHz": 15.7, "highest_NQR_line_MHz": 7.91}, "As2": {"Vzz_1e21_V_per_m2": -13.3, "asymmetry": 0.85, "Vzz_axis": "towards a neighbouring Ti", "isotope": "75As", "quadrupole_coupling_size_MHz": 100, "highest_NQR_line_MHz": 55.8}, "As3": {"Vzz_1e21_V_per_m2": 9.59, "asymmetry": 0.52, "Vzz_axis": "towards a neighbouring Ni", "isotope": "75As", "quadrupole_coupling_size_MHz": 72.1, "highest_NQR_line_MHz": 37.7}, "As4": {"Vzz_1e21_V_per_m2": 4.33, "asymmetry": 0.53, "Vzz_axis": "towards a neighbouring Pd", "isotope": "75As", "quadrupole_coupling_size_MHz": 32.5, "highest_NQR_line_MHz": 17.0}}}, "ground_state": {"method": "r²SCAN", "program": "our DFT code", "energy_above_hull_meV_per_atom": 33, "magnetic_order": "none"}, "notes_on_the_results": {"notes": ["In 10²¹ V/m², Vzz comes out as +2.16 (asymmetry 0.19) at Pd. That isn't given as a value, since it's what is left of large parts that cancel, on which our codes have disagreed.", "By Löwdin's projections, As2's p orbital along the axis of Vzz holds 1.37 electrons, and the two across it 1.23 each on average; As3's p orbital along the axis of Vzz holds 1.24 electrons, and the two across it 1.32 each on average; As4's p orbital along the axis of Vzz holds 1.31 electrons, and the two across it 1.33 each on average. These counts move charge from anions to cations, so they compare only between sites with like neighbours, and to about 0.03 electron. In our tests an imbalance of under 0.2 electron followed the gradient poorly.", "The gradient at Ni1, Ni2 and Ni3 is less sure than the known error says. In our repeats of gradients over 0.3 × 10²¹ V/m² that passed our other checks, our DFT code's and VASP's sizes differed by over a quarter at 17 of 48 sites of Ni and 12 of 44 of Ir, against 4% of all others.", "At Hf, Ti1, Ti2, Ni1, Ni2 and Ni3, a coarser mesh of k-points may change the gradient by up to a quarter, or by 0.04 × 10²¹ V/m² where it is small.", "Where the asymmetry is near 1, Vzz's sign and axis say little.", "The remaining notes are on the crystal's structure and ground state.", "The ground state's bands, in r²SCAN, touch or overlap only slightly, and that functional can close a real gap."]}, "run_times": {"this_property": ["Our DFT code, r²SCAN single point with electric field gradients, 2 runs (11 atoms): 22 s (512 k-points) and 61 s (1,080 k-points) on 16 vCPUs.", "Our DFT code, r²SCAN single point (11 atoms, 512 k-points): 70 s on 16 vCPUs (Intel Xeon).", "Together these used 41 vCPU-minutes."]}}